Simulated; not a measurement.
{"formula": "Sr2Pb2YCu3O8", "space_group": "Pmna", "property": "band gap", "method": {"name": "HSE06, without phonons or spin–orbit coupling, but for the values that name the coupling", "program": "dft", "known_error": "In our tests on nine magnetic oxides of copper, HSE06's gap was always wider than the measured one, by 1.4 eV on average."}, "notes": ["That is with the moments along c, and is only an estimate, since a magnet's band edges may be other states in the two methods.", "Coordinates of k are in the reciprocal axes of the conventional cell.", "The remaining notes are on the crystal's structure and ground state.", "r²SCAN binds monovalent Cu in oxides too weakly against divalent Cu and the metal, by about 0.1 eV for each Cu atom in our test against measurement. So it makes Cu₂O unstable against CuO and Cu, though the real one is stable.", "r²SCAN can choose the wrong magnetic order, or give one to a crystal that really has none."], "caution": "The crystal's structure or ground state is in some doubt; see the notes after the results.", "values": {"band_gap_eV": 2.43, "gap_type": "indirect, but nearly direct", "valence_top_at": "zone-boundary point k = (0.5, 0, 0.5)", "conduction_bottom_at": "zone-boundary point k = (0.5, 0.5, 0.5)", "least_direct_gap_eV": 2.46, "least_direct_gap_at": "zone-boundary point k = (0.5, 0, 0.5)", "band_gap_with_spin_orbit_eV": 2.4, "sizes_of_the_largest_moments_within_atomic_spheres_μB": {"Cu": 0.68}}, "structure": {"cell": {"a": 5.359, "b": 15.749, "c": 5.429}, "sites": [["Sr", "4h", 0, 0.22, 0.0005], ["Pb", "4h", 0, 0.3874, 0.4915], ["Y", "2a", 0, 0, 0], ["Cu", "2d", 0, 0.5, 0], ["Cu", "4h", 0, 0.1035, 0.5003], ["O", "4g", 0.25, 0.0929, 0.25], ["O", "4g", 0.25, 0.9087, 0.25], ["O", "4h", 0, 0.2502, 0.508], ["O", "4h", 0, 0.3847, 0.065]], "relaxed_in": "r²SCAN", "starting_structure": "a calculated one from the Materials Project"}, "ground_state": {"method": "r²SCAN", "program": "dft", "energy_above_hull_meV_per_atom": 9, "band_gap_eV": 0.49, "band_gap_with_spin_orbit_eV": 0.46, "magnetic_order": "antiferromagnetic"}, "notes_on_the_results": {"notes": ["At their nearest, the two edges' k-points lie 0.20 Å⁻¹ apart.", "The gap with spin–orbit coupling is HSE06's, less the 0.03 eV that the coupling takes from the gap in r²SCAN on this structure.", "The coupling changes the ground state's gap by at most a third, and on average narrows its direct gaps by under a third of the least one, so the bands are taken not to be inverted by it.", "The remaining notes are on the crystal's structure and ground state.", "The ground state's band edges weren't searched for again with spin–orbit coupling, so its gap with that may be too wide."]}, "run_times": {"this_property": ["HSE06 single point with band energies (32 atoms, 18 k-points, bands at 7 k-points, spin-polarised): 93 s on 32 vCPUs (AMD EPYC)."]}}